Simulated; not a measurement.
{"formula": "Ag2In2SiS6", "space_group": "Cc", "property": "orbital make-up of the electronic states", "method": {"name": "r²SCAN, with Löwdin's projections of the states", "program": "our DFT code", "known_error": "In our tests on 61 crystals, our DFT code and VASP agreed within 0.05 eV on a centre and 1 point on a share nine times in ten, but another choice of orbitals often changes a share by 10 to 60% of itself, and typically moves a centre by 0.1 eV, or by 0.3 for an early metal's d and 0.7 for a metal's p."}, "notes": ["Our DFT code projects the states on free atoms' orbitals, made orthogonal by Löwdin's method, and our own script averages over energy, so counts and shares are approximate.", "A shell's centre is the mean energy of the middle 80% of its filled states, over all its element's atoms, and its marks are the means around their 10% and 90% points. Its count includes its share of the bonds, so a formally empty shell has one too.", "The shares of the highest filled and the lowest empty state are means over any states that are degenerate with them. Those within 0.3 eV can differ, since a flatter band nearby can outweigh that state.", "These states are calculated without spin–orbit coupling, which would split In 5p.", "The remaining notes are on the crystal's structure and ground state.", "r²SCAN puts Cu's and Ag's filled d levels too high, so such a compound's gap is typically 0.6 to 1.1 eV too narrow, and can close."], "caution": "Some of these results are doubtful; see the notes after them.", "structure": {"cell": {"a": 12.253, "b": 7.205, "c": 12.228, "beta": 109.37}, "sites": [["Ag", "4a", 0, 0.0873, 0], ["Ag", "4a", 0.1997, 0.2913, 0.651], ["In", "4a", 0.0191, 0.4052, 0.3023], ["In", "4a", 0.3387, 0.0615, -0.0002], ["Si", "4a", 0.2722, 0.2326, 0.2444], ["S", "4a", 0.0087, 0.2633, 0.4838], ["S", "4a", 0.2022, 0.2563, 0.0613], ["S", "4a", 0.2011, 0.0031, 0.7993], ["S", "4a", 0.223, 0.474, 0.3181], ["S", "4a", 0.393, 0.2292, 0.6156], ["S", "4a", 0.455, 0.2399, 0.2957]], "relaxed_in": "r²SCAN", "starting_structure": "a calculated one from the Materials Project"}, "values": {"filled_shells": {"Ag 4d": {"electrons_per_atom": 9.9, "centre_eV": -2.6, "lower_mark_eV": -3.9, "upper_mark_eV": -0.9}, "In 5s": {"electrons_per_atom": 1.0, "centre_eV": -6.36, "lower_mark_eV": -13.1, "upper_mark_eV": -3.2}, "In 5p": {"electrons_per_atom": 1.5, "centre_eV": null, "lower_mark_eV": null, "upper_mark_eV": -1.6}, "Si 3p": {"electrons_per_atom": 2.2, "centre_eV": null, "lower_mark_eV": null, "upper_mark_eV": -2.8}, "S 3p": {"electrons_per_atom": 4.7, "centre_eV": -2.75, "lower_mark_eV": -5.5, "upper_mark_eV": -0.6}}, "shares_within_0.3_eV_of_the_valence_band_top_percent": {"S 3p": 69, "Ag 4d": 26, "In 5p": 1, "the rest": 3}, "shares_within_0.3_eV_of_the_conduction_band_bottom_percent": {"In 5s": 31, "S 3p": 21, "In 5p": 3, "Ag 4d": 1, "the rest": 43}, "shares_of_the_highest_filled_state_percent": {"S 3p": 72, "Ag 4d": 25, "In 5p": 1, "the rest": 2}, "shares_of_the_lowest_empty_state_percent": {"In 5s": 31, "S 3p": 16, "In 5p": 3, "Ag 4d": 1, "the rest": 49}}, "ground_state": {"method": "r²SCAN", "program": "our DFT code", "energy_above_hull_meV_per_atom": 0, "magnetic_order": "none"}, "notes_on_the_results": {"notes": ["Part of In 5p lies far down, among the s bands, which pull its lower mark down to −13.2 eV, and can pull its centre too, which comes out at −5.88 eV, so neither is given as a value.", "Part of Si 3p lies far down, among the s bands, which pull its lower mark down to −12.9 eV, and can pull its centre too, which comes out at −7.04 eV, so neither is given as a value.", "Energies are from the valence-band top, and states are counted down to −12 eV, or −17 for In 5s, In 5p, Si 3p and S 3p. A shell may have gaps between its marks, so its centre is a mean and needn't be a level. Weight in a distant band can pull a mark far out, and the centre too.", "The rest of the states lies in shells that aren't named, such as most elements' outer s, or in no orbital, as between the atoms. At the conduction-band bottom it is so large that the named shells are a poor description. Most metals' empty p shells aren't projected on, so their neighbours' counts and shares take in part of that weight."]}, "run_times": {"this_property": ["Our DFT code, r²SCAN single point with density of states (22 atoms, 48 k-points, 405-point k-mesh for the density of states): 88 s on 16 vCPUs (AMD EPYC)."]}}